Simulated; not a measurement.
{"formula": "RbTmCl4", "space_group": "C2/c", "property": "Bader charges", "method": {"name": "r²SCAN+rVV10, with Bader's analysis of the density", "program": "our DFT code", "known_error": "In our tests on ten compounds of lanthanides with 4f in the core, our DFT code's charge on the lanthanide was 0.03 to 0.08 e higher than VASP's, and no other element's differed by more."}, "notes": ["A Bader charge is not an oxidation state: in a salt it's usually smaller, and in an alloy it also counts how the atoms share the space.", "Our own script averages the atoms' charges, and gives any maximum of the density on a bond between two like atoms of a non-metal or metalloid to those atoms.", "The remaining notes are on the crystal's structure and ground state.", "Tm is calculated as trivalent, with its 4f electrons held in the core, so their moment and levels are left out. Its PAW file is pslibrary's, regenerated with an added f projector that was set by agreement with VASP.", "Tm's empty 4f level may really lie below the conduction band, and narrow the gap.", "The gap in r²SCAN+rVV10 is usually too narrow, unless a real 4f level lies inside it."], "caution": "The crystal's structure or ground state is in some doubt; see the notes after the results.", "values": {"mean_charges_e": {"Rb": 0.88, "Tm": 2.13, "Cl": -0.75}, "mean_basin_volumes_Å3": {"Rb": 27.8, "Tm": 14.1, "Cl": 33.5}}, "structure": {"cell": {"a": 9.45, "b": 14.253, "c": 6.606, "beta": 123.79}, "sites": [["Rb", "4e", 0, 0.3645, 0.25], ["Tm", "4e", 0, 0.9143, 0.25], ["Cl", "8f", 0.2003, 0.0422, 0.2128], ["Cl", "8f", 0.1588, 0.2079, 0.6843]], "relaxed_in": "r²SCAN+rVV10", "starting_structure": "a calculated one from the Alexandria database"}, "ground_state": {"method": "r²SCAN+rVV10", "program": "our DFT code", "energy_above_hull_meV_per_atom": 42, "magnetic_order_without_4f_moments": "none"}, "notes_on_the_results": {"notes": ["The basins leave out 5% of the cell, where the density is under 0.001 electrons per bohr³.", "The remaining notes are on the crystal's structure and ground state.", "The crystal's relaxation moved far from the starting structure."]}, "run_times": {"this_property": ["Our DFT code, r²SCAN+rVV10 single point with Bader charges (12 atoms, 120 k-points): 20 s on 16 vCPUs (Intel Xeon)."]}}